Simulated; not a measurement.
{"formula": "Cs3Ce2AcS6", "space_group": "C2/m", "property": "relaxed structure and formation energy", "method": {"name": "r²SCAN+rVV10", "program": "dft", "known_error": "On compounds with a large volume per atom in our tests, it missed measured formation enthalpies by 0.06 eV per atom and volumes by 1.7% on average."}, "notes": ["A learned potential took the relaxation's first steps, and DFT finished it. No distortion of lower symmetry was looked for, except any that an order of spins or orbitals brings, so the crystal may be unstable against one.", "The values with spin–orbit coupling rest on a further run, with no atom moved and the spins started along c. All the others leave it out.", "The hull is built from a list of measured and predicted phases of these elements, in the same method. Most of those were relaxed by a learned potential and then loosely by DFT, which in a few left the potential's cell as it was.", "A label such as Cs1 counts that element's sites, in the structure's order.", "The formation energy is relative to bcc Cs, fcc Ce, fcc Ac and orthorhombic S₈.", "Our list of phases has no other structure of this formula, so none was compared.", "r²SCAN leaves the 4f electron of trivalent Ce at the Fermi level, which can make an insulator a metal. A partly filled 4f shell has several states in r²SCAN, and a calculation can end in one that is up to 0.1 eV per atom above the lowest.", "Actinium has no stable isotope, so this crystal is radioactive.", "r²SCAN+rVV10 can choose the wrong magnetic order, or give one to a crystal that really has none.", "The moment on Ce is the spin alone, without the orbital moment, which opposes the spin and is usually larger."], "caution": "Some of these results are doubtful; see the notes after them.", "structure": {"cell": {"a": 7.487, "b": 12.966, "c": 8.418, "beta": 107.25}, "sites": [["Cs", "2a", 0, 0, 0], ["Cs", "4g", 0, 0.3347, 0], ["Ce", "4h", 0, 0.1668, 0.5], ["Ac", "2d", 0, 0.5, 0.5], ["S", "4i", 0.2194, 0, 0.6894], ["S", "8j", 0.2353, 0.3281, 0.6901]], "relaxed_in": "r²SCAN+rVV10", "before_relaxation": {"source": "a calculated one from the Alexandria database", "space_group": "C2/m", "cell": {"a": 7.537, "b": 13.053, "c": 8.463, "beta": 107.27}, "sites": [["Cs", "2a", 0, 0, 0], ["Cs", "4g", 0, 0.3342, 0], ["Ce", "4h", 0, 0.1667, 0.5], ["Ac", "2d", 0, 0.5, 0.5], ["S", "4i", 0.218, 0, 0.6867], ["S", "8j", 0.2346, 0.3279, 0.6873]]}}, "values": {"formation_energy_eV_per_atom": -2.147, "energy_above_hull_meV_per_atom": 5, "cohesive_energy_eV_per_atom": 4.92, "band_gap_eV": 0.82, "gap_is_direct": true, "least_direct_gap_eV": 0.82, "density_g_per_cm3": 4.67, "volume_Å3_per_atom": 32.52, "magnetic_order": "antiferromagnetic", "kind_of_order_is_decided_in_this_method": false, "net_moment_μB_per_formula_unit": 0.0, "formation_energy_with_spin_orbit_eV_per_atom": -2.145, "band_gap_with_spin_orbit_eV": 0.79, "dimensions_of_bonding": 3, "is_polar": false, "nearest_neighbours_Å": {"Ce–S": 2.89, "Ac–S": 2.99, "Cs–S": 3.48}, "neighbours": {"Cs1": "6 S (2 at 3.48 and 4 at 3.55 Å) [CsS₆ octahedron, angles 75 to 105°]", "Cs2": "6 S (2 at 3.48, 2 at 3.55 and 2 at 3.56 Å) [CsS₆ octahedron, angles 74 to 106°]", "Ce": "6 S at 2.89 Å [CeS₆ octahedron, angles 83 to 95°]", "Ac": "6 S at 2.99 Å [AcS₆ octahedron, angles 84 to 96°]", "S1": "2 Ce at 2.89 Å, 1 Ac at 2.99 Å and 3 Cs (1 at 3.48 and 2 at 3.55 Å)", "S2": "2 Ce at 2.89 Å, 1 Ac at 2.99 Å and 3 Cs (1 at 3.48, 1 at 3.55 and 1 at 3.56 Å)"}, "lowest_mixture_of_other_formulas": [{"formula": "CsCeS2", "space_group": "P6_3/mmc", "share_of_atoms": 0.667, "formation_energy_eV_per_atom": -2.132, "structure_is_by_analogy": true}, {"formula": "CsAcS2", "space_group": "P6_3/mmc", "share_of_atoms": 0.333, "formation_energy_eV_per_atom": -2.192, "structure_is_by_analogy": true}], "energy_above_that_mixture_meV_per_atom": 5}, "notes_on_the_results": {"notes": ["The lowest orders that were compared lie within 1 meV per magnetic atom of each other, so in this method the crystal would order only below about 10 K, if at all, unless other pairs of spins couple more strongly.", "Through its 6 S, Ce shares edges with 3 Ce and 3 Ac. Through its 6 S, Ac shares edges with 6 Ce. That count leaves out Cs.", "The magnetic order is undecided, since the lowest states are too close to rank with confidence.", "The gap depends on the order: in r²SCAN+rVV10 and on the same k-points, another state, with a net moment of 2.0 μB per formula unit, has a gap that is 0.09 eV narrower.", "The band gap is direct, at the zone-boundary point k = (0, 1, 0). The valence bands are as high at Γ, to within 0.01 eV. Here k is in the reciprocal axes of the conventional cell.", "Beside the open 4f shell of trivalent Ce, the gap in r²SCAN+rVV10 usually opens at the 4f levels, and one of this size was typically a third of HSE06's in our tests."]}, "run_times": {"relaxation_and_ground_state": ["The learned potential PET-MAD, first guess at the structure, which DFT may not use (12 atoms): 9 s on 4 vCPUs (AMD EPYC).", "r²SCAN+rVV10 single point, 2 runs (12 atoms): 30 s (48 k-points, light settings) and 88 s (3×3×3 k-mesh, spin-polarised) on 4 vCPUs (Intel Xeon).", "r²SCAN+rVV10 single point, 15 runs (spin-polarised): from 25 s (12 atoms, 48 k-points, light settings) to 1.8 min (12 atoms, 128 k-points) on 16 vCPUs (Intel Xeon), summing to 14 min.", "r²SCAN+rVV10 relaxation (12 atoms, 48 k-points, spin-polarised, 7 steps): 2.2 min on 16 vCPUs (Intel Xeon).", "r²SCAN+rVV10 single point with band energies, 4 runs (12 atoms, spin-polarised): from 70 s (32 k-points, bands at 11 k-points) to 2.5 min (100 k-points, bands at 33 k-points) on 16 vCPUs (Intel Xeon), summing to 8.2 min.", "r²SCAN+rVV10+SOC single point with band energies (12 atoms, 32 k-points, bands at 11 k-points): 5.2 min on 16 vCPUs (Intel Xeon).", "Together these used 8.1 vCPU-hours."]}}